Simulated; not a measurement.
{"formula": "Hf3Cu5", "space_group": "P4/mmm", "property": "plasma frequency and Fermi velocity", "method": {"name": "r²SCAN", "program": "The DFT code and BoltzTraP2 26.3.1", "known_error": "In our tests on 28 metals, its plasma frequencies missed the measured ones by 13% in the median and were mostly too high, most of all in the magnets Fe and FeSn, at 1.7 and 2.6 times the measured."}, "notes": ["BoltzTraP2 interpolated the bands from 240 irreducible k-points. The sums over the Fermi surface are at 300 K, without spin–orbit coupling. The plasma frequency is Drude's, unscreened. All electrons are taken to have one mean free path λ, which isn't calculated. Correlations that make electrons heavier are left out.", "These are the figures of the magnetic order that is given, and can change much with that order."], "caution": "The crystal's structure or ground state is in some doubt; see the notes after the results.", "structure": {"cell": {"a": 3.235, "c": 11.702}, "sites": [["Hf", "1a", 0, 0, 0], ["Hf", "2h", 0.5, 0.5, 0.3634], ["Cu", "1b", 0, 0, 0.5], ["Cu", "2g", 0, 0, 0.232], ["Cu", "2h", 0.5, 0.5, 0.129]], "relaxed_in": "r²SCAN", "starting_structure": "a calculated one from the Alexandria database"}, "values": {"plasma_frequency_eV": 2.45, "rms_fermi_velocity_1e5_m_per_s": 3.0, "resistivity_times_mean_free_path_1e-16_ohm_m2": 27.7, "lowest_plasma_frequency_eV": 1.64, "highest_plasma_frequency_eV": 2.77, "resistivity_times_mean_free_path_along_best_axis_1e-16_ohm_m2": 22.8, "resistivity_times_mean_free_path_along_worst_axis_1e-16_ohm_m2": 48.0}, "ground_state": {"method": "r²SCAN", "program": "dft", "energy_above_hull_meV_per_atom": 60, "magnetic_order": "antiferromagnetic", "kind_of_order_is_decided_in_this_method": false}, "notes_on_the_results": {"notes": ["The plasma frequency is 2.77 eV in the ab plane and 1.64 along c, with a root mean square of 2.45. On their own k-mesh, these sums have 0.39 states per eV and atom at the Fermi level.", "The resistivity times λ is 22.8 × 10⁻¹⁶ Ω m² in the ab plane and 48.0 along c, with a harmonic mean of 27.7.", "The remaining notes are on the crystal's structure and ground state.", "The magnetic order is undecided, since the lowest states are too close to rank with confidence. DFT often gives a metal weak moments that the real one lacks, so this one's may not be real."]}, "run_times": {"this_property": ["r²SCAN single point with band energies, 7 runs (16 atoms, 484 k-points, spin-polarised): from 41 s (bands at 160 k-points) to 3.5 min (bands at 240 k-points) on 16 vCPUs, summing to 12 min.", "BoltzTraP2, band interpolation and Boltzmann transport, 3 runs (16 atoms, 22 bands): from 6 s (49 irreducible k-points) to 9 s (240 irreducible k-points) on 4 vCPUs (AMD EPYC), summing to 21 s.", "Together these used 3.1 vCPU-hours."]}}